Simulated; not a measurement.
{"material": "amorphous Ta₅₇Zr₄₃ oxide", "family": "amorphous high-κ oxides", "design": {"base": "Zr", "second": "Ta", "second_percent": 57, "third": null, "third_percent": 0, "fourth": null, "fourth_percent": 0, "nitrogen": 0}, "nominal_atomic_percent": {"O": 69.56, "Ta": 17.35, "Zr": 13.09}, "method": "One cell of this glass, which learned potentials quenched from the melt and DFT then relaxed. One cell's values scatter about the glass's. Springs kept the hot anions from pairing. So fast a quench leaves more disorder than a real glass has, and the composition may really crystallise or unmix. VASP then calculated the cells in r²SCAN+rVV10 at one k-point, without spin. A learned potential proposes how the ions follow a strain or a field, and directions in which it slides are pinned. That can leave one cell's modulus a fifth too high. The moduli are Voigt's averages, an upper bound. Neighbours are counted within 1.32 times the cation's usual distance to its three nearest anions, and their means are over the cations. The mean bond length averages each kind of bond's median. The formation energy is from the elements' crystals and molecules, with no correction. The electrons' responses are plain r²SCAN's. The spectrum is of independent electrons on a finer mesh, with the empty bands raised by HSE06's shift. Tauc's line is fitted where α is 30,000 to 200,000 per cm, and no gap is given where it ends well below the cells' lowest transitions. The index is at 633 nm, from ε∞ in a finite field, with that spectrum's dispersion.", "check_against_measurements": {"summary": "Against measurements on dense films and bulk glasses of oxides and oxynitrides, this method's mean error, and its root-mean-square error in a change, were: density 1% low and 5% (45 cases); Young's modulus 18% low and 21% (29 cases); index 1% high and 3% (34 cases); dielectric constant κ 3% low and 37% (76 cases); Tauc gap 13% low and 23% (31 cases, and 1 with no value). Over amorphous materials of all sorts, they were 1% high and 2% for 50 bond lengths, and 1% high and 13% for 53 coordination numbers. No formation energy or thermal conductivity was compared.", "properties": {"density": {"bar": "met", "least_change_taken_as_resolved": "12%"}, "Young's modulus": {"bar": "missed, with an error in a change of 21% (23% among films), against a bar of 11% and 64% for predicting no change", "least_change_taken_as_resolved": "26%"}, "refractive index": {"bar": "missed, with an error in a change of 4.1% among films, against a bar of 3.5% and 19% for predicting no change", "least_change_taken_as_resolved": "7%"}, "dielectric constant κ": {"bar": "missed, with an error in a change of 37% (45% among films), against a bar of 15% and 90% for predicting no change", "least_change_taken_as_resolved": "57%"}, "Tauc gap": {"bar": "missed, with an error in a change of 23%, against a bar of 9% and 39% for predicting no change", "least_change_taken_as_resolved": "26%"}, "mean bond length": {"bar": "missed, with an error in a change of 2.7% among films, against a bar of 2% and 22% for predicting no change", "least_change_taken_as_resolved": "4%"}, "mean coordination number": {"bar": "missed, with an error in a change of 13% (15% among films), against a bar of 10% and 69% for predicting no change", "least_change_taken_as_resolved": "17%"}}}, "known_limit": "In the comparison with measurements, five of nine films with much La or Zr had a calculated κ of 1.6 to 1.8 times the measured one, though two of LaLuO₃ had a third too little. So a rise in κ that comes from adding either may not be real.", "atoms_in_the_cell": {"O": 68, "Ta": 16, "Zr": 14}, "density_g_per_cm3": 7.199, "youngs_modulus_gpa": 141.768, "mean_coordination": 6.3, "mean_bond_length_angstrom": 2.064, "formation_energy_ev_per_atom": -3.32, "static_dielectric_constant": 26.434, "refractive_index": 2.215, "tauc_gap_ev": 4.72, "bulk_modulus_gpa": 120.612, "shear_modulus_gpa": 54.355, "electronic_dielectric_constant": 4.71, "hse06_gap_between_levels_at_gamma_ev": 4.707, "failures": [], "structure_from_the_learned_potential": {"cubic_cell_side_angstrom": 10.913, "positions_angstrom": {"O": [[10.269, 1.345, 3.5], [9.914, 0.772, 6.138], [7.323, 5.044, 2.827], [0.89, 7.09, 9.001], [5.314, 6.056, 4.793], [1.141, 7.372, 4.134], [3.143, 4.277, 5.055], [2.608, 10.288, 10.377], [2.591, 2.457, 7.086], [2.333, 4.725, 8.419], [9.915, 3.359, 1.712], [0.554, 8.077, 0.857], [6.537, 10.126, 9.42], [0.102, 3.112, 5.597], [4.192, 5.5, 2.347], [8.83, 7.818, 2.545], [5.311, 0.223, 3.803], [8.339, 3.276, 4.751], [9.66, 7.857, 5.504], [5.307, 10.72, 6.932], [1.643, 4.885, 2.566], [6.962, 2.436, 8.558], [6.077, 7.614, 2.014], [2.492, 10.254, 2.844], [5.494, 3.607, 6.286], [8.407, 3.998, 9.985], [2.579, 7.434, 6.4], [6.602, 10.175, 1.911], [5.179, 3.215, 3.48], [8.187, 8.038, 10.879], [8.058, 5.663, 5.677], [10.138, 5.163, 3.755], [3.524, 3.224, 1.255], [3.57, 6.524, 10.434], [9.681, 6.069, 0.817], [5.8, 8.087, 6.794], [10.804, 9.665, 3.488], [9.254, 7.974, 8.253], [0.77, 4.61, 0.062], [0.484, 0.516, 1.377], [4.5, 0.576, 1.196], [5.074, 8.946, 0.19], [8.941, 3.684, 7.233], [0.492, 9.15, 6.755], [7.875, 1.662, 2.759], [6.15, 2.591, 0.521], [4.203, 5.872, 7.264], [7.051, 6.052, 8.195], [8.161, 10.535, 4.193], [7.212, 1.136, 6.013], [6.166, 5.784, 0.152], [10.522, 9.685, 9.734], [8.69, 0.735, 8.492], [2.167, 2.223, 3.232], [3.37, 8.036, 1.969], [1.495, 0.575, 5.241], [7.822, 9.769, 7.013], [2.2, 2.085, 10.075], [8.529, 10.9, 0.375], [4.553, 8.788, 4.499], [10.227, 1.903, 10.369], [7.335, 8.298, 4.828], [3.766, 8.652, 8.493], [0.082, 3.049, 8.271], [0.001, 5.805, 6.495], [4.679, 3.759, 9.151], [0.635, 0.532, 8.133], [4.76, 0.838, 9.125]], "Ta": [[0.705, 7.496, 5.946], [7.225, 9.615, 0.237], [0.918, 1.711, 6.624], [3.241, 3.892, 2.963], [9.715, 4.582, 5.607], [8.712, 1.395, 4.803], [6.701, 0.595, 7.93], [4.282, 9.947, 9.665], [1.192, 0.674, 3.355], [3.789, 4.023, 6.78], [9.047, 8.83, 4.011], [4.479, 7.355, 5.766], [4.609, 6.763, 1.093], [10.752, 4.923, 1.942], [1.316, 3.643, 9.541], [9.011, 2.674, 8.827]], "Zr": [[6.253, 10.026, 5.299], [2.805, 6.807, 8.644], [7.691, 6.41, 1.521], [9.809, 9.979, 7.746], [7.805, 7.428, 6.882], [1.414, 8.509, 2.513], [5.921, 1.669, 2.335], [9.509, 1.425, 1.458], [4.609, 9.75, 2.384], [4.413, 2.314, 10.562], [10.291, 7.667, 10.172], [6.565, 4.482, 4.574], [6.532, 4.601, 9.356], [0.828, 0.353, 10.218]]}}, "structure_relaxed_by_dft": {"cubic_cell_side_angstrom": 10.666, "positions_angstrom": {"O": [[10.228, 1.12, 3.374], [9.938, 0.685, 5.928], [7.013, 4.194, 2.459], [0.686, 6.816, 8.832], [4.704, 5.855, 5.326], [1.262, 7.397, 4.145], [2.715, 4.219, 4.848], [2.9, 9.81, 9.726], [2.628, 2.603, 7.134], [2.175, 4.822, 8.046], [9.44, 3.434, 1.574], [0.931, 8.501, 0.293], [6.657, 9.985, 9.071], [0.293, 3.121, 5.636], [4.63, 5.869, 2.542], [7.796, 6.537, 2.603], [5.426, 0.28, 3.585], [8.387, 2.951, 4.643], [9.371, 7.641, 5.041], [5.149, 10.392, 6.975], [1.966, 5.652, 2.307], [6.823, 2.65, 8.629], [5.928, 8.332, 1.752], [2.055, 9.751, 2.97], [5.1, 3.588, 6.98], [8.378, 4.251, 9.871], [2.402, 6.635, 6.412], [5.062, 10.334, 0.5], [5.08, 3.765, 3.989], [7.95, 7.617, 0.012], [7.784, 5.441, 5.328], [10.257, 4.927, 3.682], [4.073, 3.25, 1.751], [3.302, 6.178, 10.521], [10.058, 5.982, 0.979], [5.815, 7.986, 6.878], [10.024, 8.428, 2.476], [9.088, 7.815, 8.042], [1.147, 4.121, 0.117], [0.554, 0.54, 1.272], [3.267, 0.942, 1.927], [5.163, 8.068, 9.906], [8.83, 3.627, 7.117], [0.539, 8.895, 6.592], [7.764, 1.485, 2.817], [6.12, 2.139, 0.762], [4.351, 5.849, 7.853], [7.06, 5.817, 7.959], [7.988, 9.935, 3.971], [6.992, 1.049, 5.833], [6.05, 5.514, 0.128], [9.91, 9.636, 9.515], [8.475, 0.94, 8.078], [1.602, 3.046, 2.669], [3.401, 8.046, 1.668], [1.864, 1.035, 4.859], [7.826, 9.404, 6.527], [2.196, 1.615, 10.064], [8.091, 10.288, 0.973], [4.27, 8.755, 4.669], [9.685, 1.667, 10.199], [6.758, 7.729, 4.57], [3.443, 8.444, 7.719], [0.281, 2.85, 8.316], [10.272, 5.759, 6.47], [3.913, 3.493, 9.633], [0.818, 0.37, 7.962], [4.818, 0.986, 8.919]], "Ta": [[0.609, 7.237, 5.841], [6.847, 9.179, 0.225], [1.084, 1.668, 6.518], [3.336, 4.371, 3.039], [9.491, 4.338, 5.423], [8.617, 1.11, 4.602], [6.555, 0.925, 7.801], [4.538, 9.65, 8.864], [1.534, 0.984, 2.959], [3.514, 4.407, 6.593], [8.506, 8.129, 3.472], [4.201, 7.514, 6.079], [4.747, 6.825, 0.815], [0.316, 4.512, 1.948], [1.923, 3.356, 9.315], [8.969, 2.803, 8.782]], "Zr": [[6.165, 9.725, 5.229], [2.604, 6.77, 8.734], [8.016, 5.162, 0.994], [9.595, 9.828, 7.494], [7.746, 7.176, 6.675], [1.407, 7.897, 2.203], [5.966, 2.388, 2.713], [9.256, 1.295, 1.422], [4.207, 9.812, 2.404], [4.263, 1.764, 0.128], [9.963, 7.623, 9.982], [6.341, 5.54, 3.92], [5.854, 4.573, 8.75], [1.021, 10.54, 10.028]]}}, "run_times": ["melt and quench on the learned potential PET-MAD-S 1.6 (with VASP's single points, to correct its pressure), 4 runs (102 atoms): 4,902 to 5,172 s each on 4 vCPUs (AMD EPYC).", "r²SCAN+rVV10 relaxation in VASP, 6 runs (98 to 102 atoms): 544 to 2,901 s each on 16 vCPUs (AMD EPYC).", "r²SCAN response to a field in VASP, 4 runs (98 to 102 atoms): 1,003 to 2,882 s each on 16 vCPUs (AMD EPYC, Intel Xeon).", "r²SCAN+rVV10 force constants in VASP, 4 runs (98 to 102 atoms): 520 to 809 s each on 16 vCPUs (AMD EPYC).", "r²SCAN+rVV10 elastic constants in VASP, 5 runs (98 to 102 atoms): 790 to 1,305 s each on 16 vCPUs (AMD EPYC, Intel Xeon).", "HSE06 levels in VASP, 4 runs (98 to 102 atoms): 275 to 381 s each on 16 vCPUs (AMD EPYC, Intel Xeon).", "r²SCAN optical spectrum in VASP, 4 runs (98 to 102 atoms): 503 to 1,409 s each on 16 vCPUs (AMD EPYC, Intel Xeon).", "r²SCAN+rVV10 elastic constants in VASP, with no result: 1,421 s on 16 vCPUs (AMD EPYC).", "melt and quench on the learned potential PET-MAD-S 1.6, 2 runs (98 to 102 atoms): 7,290 to 7,698 s each on 4 vCPUs (AMD EPYC)."]}